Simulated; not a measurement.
{"formula": "SmF3", "space_group": "Pnma", "property": "orbital make-up of the electronic states", "method": {"name": "r²SCAN, with Löwdin's projections of the states", "program": "our DFT code", "known_error": "In our tests on 61 crystals, our DFT code and VASP agreed within 0.05 eV on a centre and 1 point on a share nine times in ten, but another choice of orbitals often changes a share by 10 to 60% of itself, and typically moves a centre by 0.1 eV, or by 0.3 for an early metal's d and 0.7 for a metal's p."}, "notes": ["Our DFT code projects the states on free atoms' orbitals, made orthogonal by Löwdin's method, and our own script averages over energy, so counts and shares are approximate.", "A shell's centre is the mean energy of the middle 80% of its filled states, over all its element's atoms, and its marks are the means around their 10% and 90% points. Its count includes its share of the bonds, so a formally empty shell has one too.", "What a shell has below the lowest energy that is counted, as in the 2s bands of N, O and F, is left out, so its count can be short.", "Energies are from the valence-band top, and states are counted down to −12 eV. A shell may have gaps between its marks, so its centre is a mean and needn't be a level. Weight in a distant band can pull a mark far out, and the centre too.", "The shares of the highest filled and the lowest empty state are means over any states that are degenerate with them. Those within 0.3 eV can differ, since a flatter band nearby can outweigh that state.", "The rest of the states lies in shells that aren't named, such as most elements' outer s, or in no orbital, as between the atoms. Most metals' empty p shells aren't projected on, so their neighbours' counts and shares take in part of that weight.", "The d shell of Sm is wide enough to take in part of the neighbours' states, so its weight in the filled states can be too high.", "The remaining notes are on the crystal's structure and ground state.", "Sm is calculated as trivalent, with its 4f electrons held in the core, so their moment and levels are left out. Its PAW file is pslibrary's, regenerated with an added f projector that was set by agreement with VASP.", "Sm's empty 4f level may really lie below the conduction band, and narrow the gap.", "The gap in r²SCAN is usually too narrow, unless a real 4f level lies inside it."], "values": {"filled_shells": {"Sm 5d": {"electrons_per_atom": 0.9, "centre_eV": -2.22, "lower_mark_eV": -3.0, "upper_mark_eV": -1.0}, "F 2p": {"electrons_per_atom": 5.6, "centre_eV": -1.34, "lower_mark_eV": -2.7, "upper_mark_eV": -0.2}}, "shares_within_0.3_eV_of_the_valence_band_top_percent": {"F 2p": 99, "the rest": 1}, "shares_within_0.3_eV_of_the_conduction_band_bottom_percent": {"Sm 5d": 84, "F 2p": 4, "the rest": 12}, "shares_of_the_highest_filled_state_percent": {"F 2p": 100}, "shares_of_the_lowest_empty_state_percent": {"Sm 5d": 89, "F 2p": 3, "the rest": 8}}, "structure": {"cell": {"a": 6.637, "b": 7.023, "c": 4.385}, "sites": [["Sm", "4c", 0.1318, 0.25, 0.0657], ["F", "4c", 0.4811, 0.25, 0.9241], ["F", "8d", 0.1652, 0.5647, 0.8922]], "relaxed_in": "r²SCAN", "starting_structure": "a measured one from the Crystallography Open Database"}, "ground_state": {"method": "r²SCAN", "program": "our DFT code", "energy_above_hull_meV_per_atom": 0, "magnetic_order_without_4f_moments": "none"}, "run_times": {"this_property": ["Our DFT code, r²SCAN single point with density of states (16 atoms, 96 k-points, 936-point k-mesh for the density of states): 18 s on 16 vCPUs (AMD EPYC)."]}}